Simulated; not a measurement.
{"material": "amorphous Y₄₄Zr₂₅Al₂₂Hf₉ oxide", "family": "amorphous high-κ oxides", "design": {"base": "Y", "second": "Zr", "second_percent": 25, "third": "Al", "third_percent": 22, "fourth": "Hf", "fourth_percent": 9, "nitrogen": 0}, "nominal_atomic_percent": {"Al": 8.24, "Hf": 3.37, "O": 62.55, "Y": 16.48, "Zr": 9.36}, "method": "One cell of this glass, which learned potentials quenched from the melt and DFT then relaxed. One cell's values scatter about the glass's. Springs kept the hot anions from pairing. So fast a quench leaves more disorder than a real glass has, and the composition may really crystallise or unmix. VASP then calculated the cells in r²SCAN+rVV10 at one k-point, without spin. A cell counts as relaxed if no force is over 0.15 eV/Å. A learned potential proposes how the ions follow a strain or a field, and directions in which it slides are pinned. That can leave one cell's modulus a fifth too high. The moduli are Voigt's averages, an upper bound. Neighbours are counted within 1.32 times the cation's usual distance to its three nearest anions, and their means are over the cations. The mean bond length averages each kind of bond's median. The formation energy is from the elements' crystals and molecules, whose runs had their own cutoff and k-meshes, with no correction. The electrons' responses are plain r²SCAN's. The spectrum is of independent electrons on a finer mesh, with the empty bands raised by HSE06's shift. Tauc's line is fitted where α is 30,000 to 200,000 per cm, and no gap is given where it ends well below the cells' lowest transitions. The index is at 633 nm, from ε∞ in a finite field, with that spectrum's dispersion.", "check_against_measurements": {"summary": "Against measurements on dense films and bulk glasses of oxides and oxynitrides, this method's mean error, and its root-mean-square error in a change, were: density 1% low and 5% (45 cases); Young's modulus 18% low and 21% (29 cases); index 1% high and 3% (34 cases); dielectric constant κ 3% low and 37% (76 cases); Tauc gap 13% low and 23% (31 cases, and 1 with no value). Over amorphous materials of all sorts, they were 1% high and 2% for 50 bond lengths, and 1% high and 13% for 53 coordination numbers. No formation energy or thermal conductivity was compared.", "properties": {"density": {"bar": "met", "least_change_taken_as_resolved": "12%"}, "Young's modulus": {"bar": "missed, with an error in a change of 21% (23% among films), against a bar of 11% and 64% for predicting no change", "least_change_taken_as_resolved": "26%"}, "refractive index": {"bar": "missed, with an error in a change of 4.1% among films, against a bar of 3.5% and 19% for predicting no change", "least_change_taken_as_resolved": "7%"}, "dielectric constant κ": {"bar": "missed, with an error in a change of 37% (45% among films), against a bar of 15% and 90% for predicting no change", "least_change_taken_as_resolved": "57%"}, "Tauc gap": {"bar": "missed, with an error in a change of 23%, against a bar of 9% and 39% for predicting no change", "least_change_taken_as_resolved": "26%"}, "mean bond length": {"bar": "missed, with an error in a change of 2.7% among films, against a bar of 2% and 22% for predicting no change", "least_change_taken_as_resolved": "4%"}, "mean coordination number": {"bar": "missed, with an error in a change of 13% (15% among films), against a bar of 10% and 69% for predicting no change", "least_change_taken_as_resolved": "17%"}}}, "atoms_in_the_cell": {"Al": 8, "Hf": 3, "O": 60, "Y": 16, "Zr": 9}, "density_g_per_cm3": 5.181, "youngs_modulus_gpa": 123.585, "mean_coordination": 5.917, "mean_bond_length_angstrom": 2.162, "formation_energy_ev_per_atom": -3.637, "static_dielectric_constant": 16.421, "refractive_index": 1.975, "tauc_gap_ev": 5.307, "bulk_modulus_gpa": 98.787, "shear_modulus_gpa": 47.846, "electronic_dielectric_constant": 3.792, "hse06_gap_between_levels_at_gamma_ev": 5.266, "failures": [], "structure_from_the_learned_potential": {"cubic_cell_side_angstrom": 10.826, "positions_angstrom": {"Al": [[3.87, 2.286, 8.02], [5.837, 1.159, 6.327], [3.014, 8.447, 9.025], [1.802, 3.607, 10.104], [9.852, 5.141, 5.776], [4.306, 5.977, 1.634], [9.165, 5.149, 1.57], [0.197, 9.205, 9.131]], "Hf": [[4.774, 5.165, 9.835], [1.562, 3.64, 2.43], [7.653, 2.737, 3.715]], "O": [[2.947, 1.138, 9.093], [3.108, 7.258, 1.568], [9.971, 9.718, 4.781], [8.781, 1.168, 3.006], [7.391, 1.832, 5.655], [3.939, 9.371, 3.197], [1.713, 0.505, 4.784], [3.885, 0.433, 1.228], [4.036, 9.51, 10.14], [5.091, 6.463, 3.098], [9.706, 9.101, 7.67], [5.481, 1.168, 8.189], [5.721, 5.206, 8.155], [0.053, 4.847, 1.793], [2.608, 2.687, 6.662], [1.289, 5.298, 10.137], [6.665, 10.246, 6.453], [0.486, 2.506, 3.687], [7.036, 9.03, 10.697], [6.042, 3.905, 4.271], [0.481, 4.216, 6.023], [3.374, 2.442, 3.115], [10.43, 1.393, 6.966], [0.451, 6.378, 7.691], [6.495, 6.126, 5.91], [8.838, 5.791, 10.781], [3.303, 3.753, 9.045], [5.378, 6.584, 0.324], [6.559, 7.84, 8.077], [1.711, 8.791, 10.306], [8.445, 3.259, 8.606], [6.378, 1.728, 2.474], [4.588, 0.463, 5.171], [9.929, 6.758, 5.082], [1.915, 8.554, 5.135], [10.128, 8.042, 10.183], [8.833, 5.54, 7.211], [3.493, 5.69, 6.037], [5.08, 2.88, 6.651], [2.566, 5.016, 3.441], [5.833, 3.467, 10.302], [8.577, 6.767, 2.255], [4.545, 8.131, 5.421], [7.975, 4.183, 2.339], [0.411, 3.17, 9.062], [6.214, 0.736, 0.007], [0.293, 0.066, 9.76], [3.819, 4.477, 0.92], [0.508, 7.727, 2.711], [7.659, 8.073, 4.53], [1.634, 9.12, 7.915], [4.229, 8.913, 7.773], [1.538, 10.81, 1.904], [9.161, 9.451, 1.81], [8.613, 4.221, 4.944], [8.717, 1.608, 10.811], [3.497, 6.669, 8.785], [1.886, 2.567, 0.672], [6.498, 9.733, 2.378], [8.196, 0.567, 8.478]], "Y": [[7.021, 5.9, 3.786], [8.067, 7.536, 6.686], [1.117, 7.021, 0.745], [4.012, 3.815, 4.858], [7.074, 4.104, 6.726], [3.031, 7.241, 3.926], [8.775, 0.045, 6.426], [10.717, 0.279, 3.182], [4.908, 8.842, 1.174], [0.361, 8.089, 6.398], [4.78, 2.418, 1.181], [9.949, 5.09, 9.05], [6.022, 9.835, 8.823], [2.089, 5.063, 7.545], [3.09, 9.898, 6.221], [5.912, 9.458, 4.447]], "Zr": [[9.589, 8.13, 3.5], [7.604, 0.286, 1.477], [9.948, 1.574, 9.131], [7.048, 2.041, 9.545], [3.114, 0.369, 3.176], [4.943, 6.967, 7.079], [8.503, 7.905, 0.438], [2.389, 0.063, 10.668], [0.909, 2.241, 5.747]]}}, "structure_relaxed_by_dft": {"cubic_cell_side_angstrom": 10.822, "positions_angstrom": {"Al": [[3.872, 2.294, 8.018], [5.825, 1.167, 6.315], [3.01, 8.459, 9.028], [1.812, 3.576, 10.088], [9.849, 5.132, 5.768], [4.327, 5.996, 1.618], [9.163, 5.142, 1.562], [0.194, 9.201, 9.132]], "Hf": [[4.775, 5.169, 9.827], [1.576, 3.636, 2.421], [7.647, 2.73, 3.712]], "O": [[2.948, 1.174, 9.122], [3.114, 7.263, 1.559], [9.972, 9.7, 4.792], [8.778, 1.15, 3.028], [7.381, 1.835, 5.65], [3.937, 9.362, 3.213], [1.707, 0.5, 4.783], [3.898, 0.416, 1.253], [4.016, 9.53, 10.133], [5.093, 6.46, 3.1], [9.705, 9.116, 7.68], [5.457, 1.161, 8.172], [5.718, 5.21, 8.144], [0.057, 4.828, 1.766], [2.617, 2.673, 6.658], [1.301, 5.274, 10.117], [6.637, 10.256, 6.44], [0.499, 2.516, 3.69], [7.034, 9.062, 10.702], [6.044, 3.902, 4.287], [0.479, 4.214, 6.051], [3.376, 2.457, 3.105], [10.413, 1.375, 6.954], [0.438, 6.395, 7.697], [6.497, 6.129, 5.904], [8.843, 5.789, 10.774], [3.312, 3.762, 9.037], [5.399, 6.595, 0.317], [6.566, 7.844, 8.072], [1.7, 8.788, 10.302], [8.453, 3.248, 8.621], [6.378, 1.735, 2.458], [4.579, 0.485, 5.147], [9.921, 6.752, 5.083], [1.924, 8.537, 5.146], [10.117, 8.045, 10.183], [8.829, 5.516, 7.206], [3.494, 5.691, 6.048], [5.081, 2.887, 6.652], [2.533, 5.005, 3.471], [5.828, 3.467, 10.285], [8.579, 6.753, 2.251], [4.549, 8.136, 5.426], [7.973, 4.175, 2.334], [0.42, 3.149, 9.046], [6.198, 0.749, 0.005], [0.292, 0.068, 9.76], [3.82, 4.489, 0.928], [0.514, 7.701, 2.714], [7.663, 8.068, 4.527], [1.635, 9.128, 7.911], [4.226, 8.911, 7.775], [1.54, 10.814, 1.908], [9.158, 9.441, 1.815], [8.618, 4.213, 4.93], [8.718, 1.587, 10.808], [3.497, 6.676, 8.797], [1.914, 2.54, 0.662], [6.496, 9.736, 2.382], [8.169, 0.559, 8.467]], "Y": [[7.024, 5.887, 3.78], [8.07, 7.514, 6.682], [1.117, 7.005, 0.734], [4.003, 3.813, 4.862], [7.063, 4.106, 6.708], [3.026, 7.228, 3.919], [8.753, 0.035, 6.413], [10.732, 0.277, 3.202], [4.887, 8.877, 1.176], [0.35, 8.103, 6.39], [4.777, 2.412, 1.16], [9.948, 5.076, 9.049], [6.02, 9.836, 8.816], [2.077, 5.079, 7.56], [3.102, 9.885, 6.209], [5.916, 9.443, 4.442]], "Zr": [[9.585, 8.125, 3.493], [7.612, 0.284, 1.471], [9.937, 1.566, 9.111], [7.04, 2.034, 9.536], [3.142, 0.381, 3.191], [4.934, 6.965, 7.081], [8.489, 7.902, 0.434], [2.364, 0.086, 10.684], [0.909, 2.244, 5.756]]}}, "run_times": ["melt and quench on the learned potential PET-MAD-S 1.6 (with VASP's single points, to correct its pressure), 6 runs (96 to 101 atoms): 5,768 to 7,948 s each on 4 vCPUs (AMD EPYC).", "r²SCAN+rVV10 relaxation in VASP, 6 runs (96 to 101 atoms): 329 to 530 s each on 16 vCPUs (AMD EPYC, Intel Xeon).", "r²SCAN response to a field in VASP, 4 runs (96 to 99 atoms): 1,444 to 2,175 s each on 16 vCPUs (AMD EPYC).", "r²SCAN+rVV10 force constants in VASP, 4 runs (96 to 99 atoms): 521 to 623 s each on 16 vCPUs (AMD EPYC).", "r²SCAN+rVV10 elastic constants in VASP, 6 runs (96 to 101 atoms): 805 to 1,355 s each on 16 vCPUs (AMD EPYC).", "HSE06 levels in VASP, 4 runs (96 to 99 atoms): 210 to 336 s each on 16 vCPUs (AMD EPYC).", "r²SCAN optical spectrum in VASP, 4 runs (96 to 99 atoms): 476 to 805 s each on 16 vCPUs (AMD EPYC, Intel Xeon)."]}